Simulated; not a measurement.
{"formula": "CaCdSnO4", "space_group": "Imma", "property": "Mössbauer parameters", "of": {"nucleus": "119Sn"}, "method": {"name": "r²SCAN", "program": "dft", "known_error": "In our tests its isomer shifts missed 27 measured ones by 0.12 mm/s on average, and its splittings were typically a quarter off, and too large for tin(II)."}, "notes": ["The parameters are for atoms at rest. Velocities are for the γ ray of 23.87 keV. The splitting has the sign of eQVzz, for the excited level's tabulated quadrupole moment Q of −132 mb (Stone, IAEA, INDC(NDS)-0833, 2021).", "The isomer shift is against CaSnO₃ or SnO₂, from the density at the nucleus by a straight line that is fitted to the measured shifts of 27 sites. How well it ranks similar crystals hasn't been tested.", "Spin–orbit coupling is left out, which can move the gradients at and beside Sn. In our tests it moved some heavy elements' by next to nothing, and Bi's in Bi₂Se₃ by over half.", "The remaining notes are on the crystal's structure and ground state.", "The gap of an oxide of Zn, Cd, In or tetravalent Sn in r²SCAN is often half the real one."], "structure": {"cell": {"a": 6.405, "b": 6.526, "c": 9.634}, "sites": [["Ca", "4e", 0, 0.25, 0.6128], ["Cd", "4a", 0, 0, 0], ["Sn", "4c", 0.25, 0.25, 0.25], ["O", "8h", 0, 0.0353, 0.2478], ["O", "8i", 0.2418, 0.25, 0.0382]], "relaxed_in": "r²SCAN", "starting_structure": "a calculated one from the Alexandria database"}, "values": {"sites": {"Sn": {"isomer_shift_mm_per_s": 0.25, "quadrupole_splitting_mm_per_s": 0.95, "Vzz_1e21_V_per_m2": -10.5, "asymmetry": 0.8, "Vzz_axis": "towards a neighbouring O"}}}, "ground_state": {"method": "r²SCAN", "program": "dft", "energy_above_hull_meV_per_atom": 54, "magnetic_order": "none"}, "notes_on_the_results": {"notes": ["By Löwdin's projections, Sn's valence shell holds 0.86 s and 1.53 p electrons, of which the p orbital along the axis of Vzz holds 0.53 electrons, and the two across it 0.50 each on average. These counts move charge from anions to cations, so they compare only between sites with like neighbours, and to about 0.03 electron. In our tests an imbalance of under 0.2 electron followed the gradient poorly. In a few test crystals an s electron was worth about +3.6 mm/s of shift, and a p electron −0.4."]}, "run_times": {"this_property": ["r²SCAN single point with electric field gradients (14 atoms, 200 k-points): 17 s on 4 vCPUs (Intel Xeon).", "r²SCAN single point (14 atoms, 200 k-points): 26 s on 4 vCPUs (Intel Xeon).", "Together these used 2.9 vCPU-minutes."]}}